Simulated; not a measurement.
{"formula": "Ba6Pd2I3Br", "space_group": "C2/m", "property": "Bader charges", "method": {"name": "r²SCAN+rVV10, with Bader's analysis of the density", "program": "our DFT code", "known_error": "In our tests on over 100 crystals, our DFT code's and VASP's mean charges of an element differed by 0.01 e in the median, and by about 0.3 e at most, in perchlorates, where our DFT code's match a calculation with all the electrons."}, "notes": ["A Bader charge is not an oxidation state: in a salt it's usually smaller, and in an alloy it also counts how the atoms share the space.", "Our own script averages the atoms' charges, and gives any maximum of the density on a bond between two like atoms of a non-metal or metalloid to those atoms.", "Electrons between the atoms, as in an electride, count as an atom's unless the density has a maximum there.", "The values leave out spin–orbit coupling.", "The remaining notes are on the crystal's structure and ground state.", "Without a U, r²SCAN+rVV10 can turn an insulating oxide or halide with moments into a metal."], "caution": "The crystal's structure or ground state is in some doubt; see the notes after the results.", "values": {"mean_charges_e": {"Ba": 1.22, "Pd": -1.88, "I": -0.88, "Br": -0.9}, "mean_basin_volumes_Å3": {"Ba": 31.6, "Pd": 45.5, "I": 53.8, "Br": 39.9}}, "structure": {"cell": {"a": 8.103, "b": 13.991, "c": 8.909, "beta": 107.51}, "sites": [["Ba", "4i", 0.2145, 0, 0.207], ["Ba", "8j", 0.247, 0.3226, 0.2107], ["Pd", "4g", 0, 0.1676, 0], ["I", "2c", 0, 0, 0.5], ["I", "4h", 0, 0.3416, 0.5], ["Br", "2b", 0, 0.5, 0]], "relaxed_in": "r²SCAN+rVV10", "starting_structure": "a calculated one from the Alexandria database"}, "ground_state": {"method": "r²SCAN+rVV10", "program": "our DFT code", "energy_above_hull_meV_per_atom": 15, "magnetic_order": "ferromagnetic", "kind_of_order_is_decided_in_this_method": false}, "notes_on_the_results": {"notes": ["The remaining notes are on the crystal's structure and ground state.", "The magnetic order is undecided, since a rougher run with opposed spins, which are slight within the atomic spheres, ended near or below parallel spins and wasn't followed up. DFT often gives a metal weak moments that the real one lacks, so this one's may not be real."]}, "run_times": {"this_property": ["Our DFT code, r²SCAN+rVV10 single point with Bader charges (12 atoms, 192 k-points, spin-polarised): 84 s on 16 vCPUs (Intel Xeon)."]}}